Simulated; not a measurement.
{"formula": "NbFeRhGa", "space_group": "F-43m", "property": "magnetic ground state among collinear orders", "method": {"name": "r²SCAN", "program": "dft", "known_error": "On metals of V to Ni other than oxides and halides in our tests, it told rightly whether a magnet has a net moment or is an antiferromagnet in 82 of 96, made strong magnets' net moments 14% too large on average, and gave moments to 13 of 22 that have no magnetic order. Its competing phases and elements may have used any of our builds. Put on one zero, their energies agreed within 0.13 meV per atom in nine of ten, but about one magnetic run in fifty ended in another state."}, "notes": ["The moments are spins alone, and a site's is that within a sphere whose radius is about 0.4 of its atom's shortest bond.", "r²SCAN puts the magnetic metals Cr, Fe and Co too low in energy beside many of their compounds, so one that has been made can seem unstable, most of all where that element is among its competing phases.", "Plain r²SCAN's moments in the antiferromagnetic metals that we tested were about right where the measured ones are large, but 1 to 2 μB too high where those are about 2 μB or less. Plain r²SCAN also gives moments, small or large, to many metals that have no magnetic order."], "caution": "Some of these results are doubtful; see the notes after them.", "values": {"magnetic_order": "antiferromagnetic", "kind_of_order_is_decided_in_this_method": true, "net_moment_μB_per_formula_unit": 0.0, "site_moments_μB": {"Fe": [2.21, -2.21], "Rh": [0.16, -0.16]}, "list_of_orders": [{"order": "the ground state's order (spins opposed in 2/3 of the Fe–Fe pairs at 4.30 Å and none at 6.09 Å)", "energy_meV_per_magnetic_atom": -189}, {"order": "spins opposed in 2/3 of the Fe–Fe pairs at 4.30 Å and 1/3 at 6.09 Å", "energy_meV_per_magnetic_atom": -156}, {"order": "spins opposed in half of the Fe–Fe pairs at 4.30 Å and all at 6.09 Å", "energy_meV_per_magnetic_atom": -19.5}, {"order": "parallel spins (1.4 μB on Fe)", "energy_meV_per_magnetic_atom": 0}]}, "structure": {"cell": {"a": 6.106}, "sites": [["Nb", "4a", 0, 0, 0], ["Fe", "4c", 0.25, 0.25, 0.25], ["Rh", "4d", 0.75, 0.75, 0.75], ["Ga", "4b", 0.5, 0.5, 0.5]], "relaxed_in": "r²SCAN", "starting_structure": "a calculated one from the Open Quantum Materials Database"}, "ground_state": {"method": "r²SCAN", "program": "dft", "energy_above_hull_meV_per_atom": 71}, "notes_on_the_results": {"notes": ["By their coarse meshes of k-points, the list's energies can be several meV off.", "Spins are opposed in 2/3 of the Fe–Fe pairs at 4.32 Å and in none at 6.11 Å. The spins form alternating (100) layers, 3.1 Å apart.", "This is the lowest state found from nine collinear starts. The list's distances and energies, per Fe, are from rougher runs with fewer k-points, on the structure relaxed from parallel spins. With the two compared states relaxed and with the full k-points, this state lies 194 meV per Fe below parallel spins. The list leaves out the state without moments, which lies at +398.", "In its magnetic order, a distortion strains the crystal by up to 1.1%, which is averaged out in the structure that is given."]}}